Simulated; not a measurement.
{"formula": "BiCu3S3", "space_group": "P2_12_12_1", "property": "relaxed structure and formation energy", "method": {"name": "r²SCAN", "program": "dft", "known_error": "On compounds other than oxides and halides in our tests, it missed measured formation enthalpies by 0.06 eV per atom and volumes by 1.6% on average. Its competing phases and elements may have used any of our builds. Put on one zero, their energies agreed within 0.13 meV per atom in nine of ten, but about one magnetic run in fifty ended in another state."}, "notes": ["DFT took every step of the relaxation. No distortion of lower symmetry was looked for, except any that an order of spins or orbitals brings, so the crystal may be unstable against one.", "The values with spin–orbit coupling rest on a further run, with no atom moved. All the others leave it out. In our tests on four compounds of Pb, formation energies lay 0.12 eV per atom below measured enthalpies on average without the coupling, and 0.03 below with it.", "The hull is built from a list of measured and predicted phases of these elements, in the same method. Most of those were relaxed by a learned potential and then loosely by DFT, which in a few left the potential's cell as it was.", "In our tests the cohesive energies of 22 transition metals missed by 0.4 eV per atom on average, and a compound carries its elements' errors in proportion.", "Without spin–orbit coupling, which lowers free atoms of Tl, Pb, Bi and Po, the cohesive energy is too high.", "A label such as Cu1 counts that element's sites, in the structure's order.", "The formation energy is relative to rhombohedral Bi, fcc Cu and orthorhombic S₈.", "Our list of phases has no other structure of this formula, so none was compared.", "r²SCAN puts Cu's and Ag's filled d levels too high, so such a compound's gap is typically 0.6 to 1.1 eV too narrow, and can close.", "With spin–orbit coupling a gap in r²SCAN is usually too narrow, so it needn't be nearer the real one than the gap without."], "caution": "Some of these results are doubtful; see the notes after them.", "structure": {"cell": {"a": 6.659, "b": 7.73, "c": 10.46}, "sites": [["Bi", "4a", 0.1232, 0.1961, 0.263], ["Cu", "4a", 0.0256, 0.5599, 0.5417], ["Cu", "4a", 0.0645, 0.1734, 0.5962], ["Cu", "4a", 0.1282, 0.3637, 0.9145], ["S", "4a", 0.0932, 0.8088, 0.4271], ["S", "4a", 0.1019, 0.8271, 0.0585], ["S", "4a", 0.118, 0.5514, 0.7491]], "relaxed_in": "r²SCAN", "before_relaxation": {"source": "a measured one from the Crystallography Open Database", "space_group": "P2_12_12_1", "cell": {"a": 6.716, "b": 7.723, "c": 10.395}, "sites": [["Bi", "4a", 0.1286, 0.1972, 0.256], ["Cu", "4a", 0.0263, 0.5573, 0.5356], ["Cu", "4a", 0.0784, 0.1904, 0.6047], ["Cu", "4a", 0.1376, 0.3518, 0.9017], ["S", "4a", 0.0862, 0.8214, 0.4305], ["S", "4a", 0.0922, 0.8177, 0.0633], ["S", "4a", 0.1092, 0.5542, 0.7462]]}}, "values": {"formation_energy_eV_per_atom": -0.289, "energy_above_hull_meV_per_atom": 12, "cohesive_energy_eV_per_atom": 3.55, "band_gap_eV": 1.0, "gap_is_direct": false, "least_direct_gap_eV": 1.14, "density_g_per_cm3": 6.12, "volume_Å3_per_atom": 19.23, "magnetic_order": "none", "formation_energy_with_spin_orbit_eV_per_atom": -0.259, "band_gap_with_spin_orbit_eV": 0.62, "least_direct_gap_with_spin_orbit_eV": 0.73, "dimensions_of_bonding": 3, "is_polar": false, "nearest_neighbours_Å": {"Cu–S": 2.23, "Bi–S": 2.6}, "neighbours": {"Bi": "3 S (1 at 2.60 and 2 at 2.61 Å) [BiS₃ trigonal pyramid]", "Cu1": "4 S (3 at 2.25 to 2.31 and 1 at 3.07 Å) and 3 Cu (1 at 2.60, 1 at 2.73 and 1 at 3.05 Å) [CuS₄, with angles of 88 to 122°]", "Cu2": "3 S (1 at 2.23, 1 at 2.26 and 1 at 2.29 Å) and 1 Cu at 2.72 Å [CuS₃ trigonal plane]", "Cu3": "3 S (2 at 2.26 and 1 at 2.29 Å) and 3 Cu (1 at 2.60, 1 at 2.72 and 1 at 2.73 Å)", "S1": "4 Cu (3 at 2.26 to 2.31 and 1 at 3.07 Å) and 1 Bi at 2.61 Å", "S2 and S3": "3 Cu at 2.23 to 2.29 Å and 1 Bi at 2.60 to 2.61 Å"}, "shortest_distances_of_other_pairs_Å": {"Bi–Cu": 3.44}, "lowest_mixture_of_other_formulas": [{"formula": "BiCuS2", "space_group": "Pnma", "share_of_atoms": 0.571, "formation_energy_eV_per_atom": -0.361, "structure_is_from": "the Materials Project"}, {"formula": "Cu3S2", "space_group": "P-42_1m", "share_of_atoms": 0.357, "formation_energy_eV_per_atom": -0.267, "structure_is_by_analogy": true}, {"formula": "Cu", "share_of_atoms": 0.071}], "energy_above_that_mixture_meV_per_atom": 12}, "measured": ["Measured at an unlisted temperature: a = 6.716 Å, b = 7.723 Å and c = 10.395 Å (Kocman and Nuffield, Acta Crystallographica B, 1973; COD 9007578). The relaxed volume is 0.1% smaller. In the measured cell, the relaxed fractional coordinates put every atom within 0.19 Å of its measured place.", "The measured enthalpy of formation is −0.311 eV per atom, at 298 K, by electromotive force measurements, taken here to be of the form with space group P2_12_12_1 (quoted by Babanly et al., Electromotive Force and Measurement in Several Systems, 2011).", "The measured hardness is 1.81 GPa, a mean Vickers hardness, by microindentation, on polished sections of the mineral (Young, thesis, 1961).", "A measured enthalpy of formation is usually for about 298 K, and from the elements in their standard states. It includes zero-point motion and the heat that the compound and its elements take up from 0 K, which a calculated formation energy leaves out.", "Measured: density 6.19 g/cm³ (wittichenite).", "Measured: density 6.19 g/cm³ (wittichenite, calculated from X-ray cell).", "Measured: density 6.19 g/cm³ (wittichenite, synthetic).", "Measured: formation enthalpy -209.9 kJ/mol, or -0.3108 eV/atom (powder, 298 K, EMF with solid electrolyte).", "Measured: formation enthalpy -210 kJ/mol (at 298 K, by electromotive force measurements).", "Measured: optical gap 1.4 eV (direct forbidden Tauc fit, optical absorption).", "Measured: optical gap 1.45 eV (approximate value).", "Measured: optical gap 1.2 eV (direct forbidden Tauc fit, optical absorption).", "Measured on Cu3BiS3 (P212121): smallest direct gap 1.18 eV (film, 80 K, optical absorption onset).", "Measured: volume 19.26 Å³/atom (diffraction)."], "notes_on_the_results": {"notes": ["Through its 3 S, Bi shares corners with 10 Cu. Through its 4 S, Cu1 shares an edge with 1 Cu, and corners with 4 Bi and 8 Cu (Cu–S–Cu 73 to 140°). Through its 3 S, Cu2 shares corners with 3 Bi and 6 Cu (Cu–S–Cu 74 to 127°). Through its 3 S, Cu3 shares an edge with 1 Cu, and corners with 3 Bi and 6 Cu (Cu–S–Cu 73 to 140°).", "No moments survive from a start with parallel spins.", "The band gap is indirect, from Γ to a point near k = (0.5, 0.12, 0.5). The least direct gap lies at a point near k = (0, 0.17, 0). Here k is in the reciprocal axes of the conventional cell.", "Its band edges weren't searched for again with spin–orbit coupling, so its gap with that may be too wide."]}, "run_times": {"relaxation_and_ground_state": ["The learned potential PET-MAD, first guess at the structure, which DFT may not use (28 atoms): 15 s on 4 vCPUs (Intel Xeon).", "r²SCAN single point, 3 runs (28 atoms, 24 k-points): from 24 s to 72 s (spin-polarised) on 4 vCPUs (AMD EPYC), summing to 2.8 min.", "r²SCAN single point, 4 runs (28 atoms): from 25 s (96 k-points) to 61 s (72 k-points) on 16 vCPUs, summing to 2.9 min.", "r²SCAN relaxation, 3 runs (28 atoms): from 19 s (24 k-points, 5 steps) to 91 s (36 k-points, 8 steps) on 16 vCPUs, summing to 2.9 min.", "r²SCAN single point with band energies, 5 runs (28 atoms, 54 k-points): from 19 s (bands at 6 k-points) to 98 s (bands at 69 k-points) on 16 vCPUs, summing to 3.6 min.", "r²SCAN+SOC single point with band energies (28 atoms, 24 k-points, bands at 14 k-points): 1.7 min on 16 vCPUs (Intel Xeon).", "Together these used 3.2 vCPU-hours."]}}